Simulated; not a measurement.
{"material": "amorphous Si₀.₇Mg₀.₃O₁.₇ on monolayer MoS₂", "family": "amorphous insulators on monolayer channels", "design": {"channel": "MoS2", "host": "Si", "guest": "Mg", "share": 0.3, "nitrogen": 0}, "what": "one periodic stack of amorphous Si₀.₇Mg₀.₃O₁.₇ and monolayer MoS₂, with two interfaces", "formula": "Mg15Mo12H8O89S24Si35", "method": "A stack is periodic, with one perfect trigonal prismatic sheet of 12 formula units between the two faces of a film of the insulator. The film was melted and quenched alone by the learned potential PET-MAD, with every mass set to 25 u, and four hydrogens on each face, which extra anions balance (two H₂O in an oxide). Restraints kept it within 21 Å, the anions apart, and each hydrogen on an anion near its face. That potential, with D3's dispersion, laid the sheet on the film and set the stack's height. Then r²SCAN+rVV10 relaxed its atoms for up to about eight steps at Γ, and r²SCAN at one other k-point lined up the sheet and the film's middle by the potentials at their atoms. The insulator's edges are medians over 6 cells of the glass alone, which PET-MAD quenched and r²SCAN relaxed. They are from PBE0 with 1/ε∞ of exact exchange, in one snapshot of PET-MAD's zero-point and 300 K vibrations. The sheet is cut from the 2H crystal, as r²SCAN+rVV10 relaxes that. Its edges are the free sheet's in HSE06, each moved as spin–orbit coupling moves r²SCAN's. The code is our DFT code, but for the crystal, the spin–orbit shifts and the glass's ε∞, which are VASP's.", "check_against_measurements": {"summary": "This method failed its check, against 20 barriers for holes by photoemission on MoS₂ and WS₂ of one or more layers. A change of insulator was 1.31 eV off (root mean square), where 0.5 was allowed and predicting no change gives 1.28. The values were 1.0 eV off, and the worst, one each of TiO₂ and ZnO, 2.5 eV. Three changes of channel on silica were 0.95 eV off, against 0.57. Six conduction edges by internal photoemission were from 0.4 eV too low to 1.4 eV too high. These figures are from before hydrogen was tethered to the anions in the melt. The channel's gap, which the barrier for electrons subtracts, is unchecked, as are the density, the permittivity and the bonds.", "properties": {}}, "caveats": ["The barriers rest on the dipoles of the film's faces, which the potential and the assumed amount of hydrogen set, and the standard errors leave that out. The potential feels no long-range field, and nothing keeps a film unpolarised. So a stack's barriers are for the film's middle, between faces whose own can differ by 2 eV. An insulator that is grown on a sheet may meet it quite differently, and its screening of the sheet's gap isn't included.", "A stack has a gap if r²SCAN gives it over 0.3 eV at its one k-point. The others are averaged in, and the mean is unsound if they are the majority.", "By our own rule, a cell is partly crystallised if its cations' strongest Bragg peak is over half a perfect crystal's. Glassy ones have 0.15 to 0.4 of it, and some lie between.", "The hybrid's gaps of these glasses can miss those of real films by about 2 eV either way. Silica's is 9.9 eV against a measured 8.9 (Afanas'ev and Stesmans, 2000).", "The quick quench leaves defects in some films, such as molecules of water, or silicon with under four anions."], "against_photoemission": "This very pair wasn't compared. In the check's SiO₂ on monolayer MoS₂, the insulator's conduction edge over the channel's valence edge is 1.41 eV above one group's measured value. In the check's SiO₂ on multilayer MoS₂, the insulator's conduction edge over the channel's valence edge is 0.97 eV above one group's measured value. This design may miss by another amount.", "this_stack": {"electron_barrier_ev": 2.931, "hole_barrier_ev": 3.424, "r2scan_gap_at_one_k_point_ev": 2.128}, "mean_of_all_stacks": {"electron_barrier_ev": 2.945, "hole_barrier_ev": 3.411, "percent_with_a_gap": 100.0}, "partly_crystallised": false, "strongest_bragg_peak_of_the_cations": 0.258, "closest_pair_across_without_hydrogen": {"atoms": "S–O", "angstrom": 2.87}, "hydrogens_on_no_anion": 0, "oxygens_with_two_or_more_hydrogens": 1, "silicons_with_under_four_anions": 0, "quench_ps": 14.4, "structure_from_learned_potential": {"lattice_angstrom": [[11.0, 0.0, 0.0], [-5.5, 9.526, 0.0], [0.0, 0.0, 28.145]], "sites_fractional": [["Mo", 0.1767, 0.6791, 0.0545], ["S", 0.8455, 0.3466, 0.9993], ["S", 0.8449, 0.3475, 0.1097], ["Mo", 0.3444, 0.0131, 0.054], ["S", 0.0107, 0.6793, 0.9988], ["S", 0.0096, 0.6797, 0.1095], ["Mo", 0.1777, 0.1799, 0.0546], ["S", 0.8443, 0.8465, 0.999], ["S", 0.8443, 0.8454, 0.1095], ["Mo", 0.3448, 0.5126, 0.0544], ["S", 0.0113, 0.1799, 0.9995], ["S", 0.0114, 0.18, 0.1099], ["Mo", 0.5119, 0.8462, 0.0539], ["S", 0.1778, 0.5125, 0.9994], ["S", 0.1784, 0.513, 0.1097], ["Mo", 0.5114, 0.3478, 0.0547], ["S", 0.1774, 0.0131, 0.9991], ["S", 0.1767, 0.012, 0.109], ["Mo", 0.678, 0.6795, 0.0541], ["S", 0.3442, 0.3459, 0.9995], ["S", 0.3447, 0.3467, 0.1099], ["Mo", 0.8455, 0.0128, 0.0547], ["S", 0.511, 0.6792, 0.9989], ["S", 0.5117, 0.68, 0.1094], ["Mo", 0.6794, 0.1802, 0.0544], ["S", 0.343, 0.8445, 0.9994], ["S", 0.3464, 0.8481, 0.1089], ["Mo", 0.8442, 0.5132, 0.0542], ["S", 0.5122, 0.1819, 0.9998], ["S", 0.5121, 0.1806, 0.1094], ["Mo", 0.01, 0.8453, 0.054], ["S", 0.6777, 0.5131, 0.9991], ["S", 0.6784, 0.5142, 0.1096], ["Mo", 0.0112, 0.3461, 0.0547], ["S", 0.6802, 0.0134, 0.9995], ["S", 0.6781, 0.013, 0.1097], ["Si", 0.4008, 0.8056, 0.4681], ["O", 0.3018, 0.1225, 0.6125], ["O", 0.058, 0.3372, 0.3175], ["O", 0.5692, 0.4458, 0.8088], ["O", 0.3349, 0.7173, 0.6163], ["O", 0.6638, 0.5771, 0.3661], ["O", 0.8123, 0.5084, 0.3118], ["Si", 0.1494, 0.5045, 0.3274], ["O", 0.1667, 0.6744, 0.7913], ["O", 0.7894, 0.7766, 0.8532], ["Mg", 0.9827, 0.4916, 0.4205], ["O", 0.7726, 0.9462, 0.7947], ["Mg", 0.0244, 0.7135, 0.3412], ["O", 0.3588, 0.4378, 0.4313], ["O", 0.1191, 0.0524, 0.285], ["Si", 0.4432, 0.2645, 0.5975], ["O", 0.8582, 0.6181, 0.8095], ["O", 0.5841, 0.6811, 0.5752], ["O", 0.798, 0.4567, 0.4027], ["O", 0.3007, 0.6478, 0.445], ["O", 0.0622, 0.5598, 0.3578], ["O", 0.8504, 0.8986, 0.7114], ["Mg", 0.733, 0.5003, 0.4633], ["O", 0.9934, 0.2161, 0.2355], ["Si", 0.5231, 0.9609, 0.8628], ["O", 0.0457, 0.0531, 0.6402], ["O", 0.3449, 0.082, 0.3881], ["Si", 0.1369, 0.0177, 0.6037], ["O", 0.2994, 0.2472, 0.4945], ["O", 0.8411, 0.1187, 0.6723], ["O", 0.0777, 0.8044, 0.8519], ["Mg", 0.8599, 0.1542, 0.5263], ["O", 0.314, 0.5346, 0.5516], ["O", 0.0087, 0.6156, 0.7149], ["Si", 0.4308, 0.3778, 0.4674], ["Mg", 0.6757, 0.7919, 0.6786], ["O", 0.6809, 0.1533, 0.5079], ["O", 0.9603, 0.5311, 0.2373], ["O", 0.2004, 0.5861, 0.2774], ["O", 0.1459, 0.6324, 0.5416], ["Si", 0.8522, 0.55, 0.6936], ["O", 0.1931, 0.6576, 0.885], ["O", 0.2063, 0.7286, 0.2007], ["O", 0.9232, 0.2605, 0.8222], ["O", 0.7715, 0.9044, 0.6169], ["O", 0.0871, 0.8522, 0.6086], ["Si", 0.2641, 0.503, 0.4169], ["O", 0.0551, 0.4168, 0.7496], ["Si", 0.4834, 0.1356, 0.3524], ["O", 0.8021, 0.7225, 0.4412], ["Si", 0.3163, 0.6068, 0.6605], ["Mg", 0.0847, 0.3718, 0.589], ["Mg", 0.4623, 0.7401, 0.7415], ["O", 0.1066, 0.0425, 0.5484], ["O", 0.5453, 0.3484, 0.4467], ["O", 0.6746, 0.3706, 0.2327], ["Si", 0.6808, 0.2759, 0.645], ["O", 0.1491, 0.9874, 0.4625], ["Si", 0.6975, 0.0716, 0.7034], ["O", 0.0587, 0.1331, 0.3906], ["Si", 0.4595, 0.5303, 0.5568], ["Si", 0.7655, 0.2186, 0.8041], ["Mg", 0.7118, 0.8503, 0.4574], ["Si", 0.1204, 0.6551, 0.2488], ["O", 0.5588, 0.3166, 0.639], ["O", 0.4281, 0.077, 0.2998], ["O", 0.1249, 0.8143, 0.4015], ["Si", 0.7169, 0.4799, 0.7896], ["O", 0.4088, 0.7959, 0.5253], ["Si", 0.7722, 0.7376, 0.3826], ["Si", 0.2495, 0.9558, 0.4235], ["O", 0.5995, 0.9064, 0.7092], ["O", 0.7651, 0.9156, 0.522], ["O", 0.1962, 0.4569, 0.6436], ["Si", 0.117, 0.5821, 0.7428], ["Si", 0.6695, 0.2656, 0.5413], ["O", 0.6325, 0.1024, 0.8351], ["O", 0.5142, 0.5092, 0.5055], ["Si", 0.9055, 0.0652, 0.632], ["Si", 0.9681, 0.5224, 0.5311], ["O", 0.5864, 0.0869, 0.3764], ["Mg", 0.5135, 0.1993, 0.2437], ["O", 0.8472, 0.7537, 0.565], ["O", 0.3485, 0.9188, 0.4563], ["O", 0.4223, 0.44, 0.8857], ["O", 0.9343, 0.5788, 0.5814], ["O", 0.3424, 0.0825, 0.2126], ["Si", 0.1968, 0.7579, 0.8416], ["O", 0.5049, 0.0028, 0.9169], ["Mg", 0.6285, 0.0935, 0.4446], ["O", 0.9737, 0.3764, 0.5327], ["Si", 0.0594, 0.2991, 0.7862], ["Si", 0.9256, 0.2246, 0.2863], ["O", 0.509, 0.2345, 0.5499], ["Si", 0.2971, 0.6757, 0.561], ["O", 0.9862, 0.904, 0.7887], ["Mg", 0.9891, 0.0132, 0.3357], ["O", 0.5947, 0.8627, 0.8672], ["O", 0.8183, 0.404, 0.6682], ["Si", 0.8122, 0.4233, 0.2629], ["O", 0.0924, 0.3827, 0.4281], ["O", 0.2814, 0.5305, 0.3606], ["Si", 0.7052, 0.4545, 0.3579], ["Si", 0.6738, 0.8135, 0.8284], ["O", 0.4159, 0.3943, 0.589], ["O", 0.731, 0.5146, 0.7318], ["Si", 0.928, 0.7778, 0.8269], ["O", 0.7474, 0.1594, 0.7511], ["Si", 0.7408, 0.8162, 0.5668], ["O", 0.8153, 0.2811, 0.2802], ["O", 0.5581, 0.8852, 0.4485], ["O", 0.9713, 0.5968, 0.478], ["O", 0.5397, 0.692, 0.7976], ["O", 0.7677, 0.423, 0.5208], ["O", 0.4704, 0.6421, 0.6795], ["Mg", 0.9969, 0.7762, 0.4567], ["Mg", 0.2381, 0.9778, 0.2679], ["Mg", 0.7212, 0.0198, 0.3658], ["O", 0.6117, 0.1318, 0.674], ["O", 0.3637, 0.884, 0.839], ["O", 0.8343, 0.1429, 0.4258], ["Si", 0.9329, 0.7113, 0.6033], ["O", 0.7514, 0.3565, 0.8017], ["O", 0.2665, 0.6533, 0.7119], ["O", 0.9126, 0.8074, 0.351], ["O", 0.1228, 0.7778, 0.2808], ["O", 0.7259, 0.2492, 0.5929], ["Si", 0.0029, 0.201, 0.4269], ["Mg", 0.4164, 0.4804, 0.8142], ["O", 0.8522, 0.0764, 0.314], ["O", 0.0286, 0.1535, 0.4818], ["Si", 0.9084, 0.9776, 0.7605], ["O", 0.8511, 0.6606, 0.6541], ["O", 0.0142, 0.1483, 0.7597], ["O", 0.9485, 0.1694, 0.5872], ["O", 0.2136, 0.3738, 0.808], ["O", 0.5676, 0.3064, 0.3459], ["Si", 0.1479, 0.1103, 0.4967], ["O", 0.7145, 0.8457, 0.3858], ["H", 0.3118, 0.0729, 0.1803], ["H", 0.1212, 0.12, 0.2628], ["H", 0.9332, 0.1653, 0.2093], ["H", 0.2202, 0.6696, 0.1787], ["H", 0.4874, 0.4058, 0.8814], ["H", 0.3348, 0.3623, 0.8969], ["H", 0.4492, 0.0473, 0.9195], ["H", 0.1129, 0.5643, 0.8855]]}, "structure_after_r2scan": {"lattice_angstrom": [[11.0, 0.0, 0.0], [-5.5, 9.526, 0.0], [0.0, 0.0, 28.145]], "sites_fractional": [["Mo", 0.181, 0.6871, 0.0526], ["S", 0.849, 0.3537, 0.9967], ["S", 0.8479, 0.3536, 0.1079], ["Mo", 0.3485, 0.0205, 0.052], ["S", 0.0148, 0.6866, 0.9966], ["S", 0.0136, 0.6867, 0.1077], ["Mo", 0.1813, 0.1871, 0.0524], ["S", 0.8481, 0.8538, 0.9965], ["S", 0.8481, 0.853, 0.1077], ["Mo", 0.3486, 0.521, 0.0523], ["S", 0.0149, 0.1873, 0.9969], ["S", 0.0147, 0.1867, 0.1081], ["Mo", 0.5153, 0.8541, 0.0518], ["S", 0.1811, 0.5203, 0.9971], ["S", 0.1819, 0.5205, 0.1079], ["Mo", 0.5154, 0.3547, 0.0524], ["S", 0.1813, 0.0204, 0.9966], ["S", 0.181, 0.0197, 0.1073], ["Mo", 0.6815, 0.6871, 0.052], ["S", 0.3477, 0.3537, 0.9971], ["S", 0.3484, 0.3541, 0.1079], ["Mo", 0.8486, 0.0202, 0.0524], ["S", 0.5148, 0.6872, 0.9964], ["S", 0.5153, 0.6878, 0.1076], ["Mo", 0.6824, 0.187, 0.0521], ["S", 0.3462, 0.8517, 0.997], ["S", 0.3499, 0.8553, 0.1072], ["Mo", 0.848, 0.5202, 0.0522], ["S", 0.5157, 0.1888, 0.9972], ["S", 0.516, 0.1876, 0.1075], ["Mo", 0.0143, 0.8529, 0.052], ["S", 0.6816, 0.5206, 0.9966], ["S", 0.6819, 0.5211, 0.1078], ["Mo", 0.0146, 0.3535, 0.0526], ["S", 0.6833, 0.0205, 0.9968], ["S", 0.6816, 0.0202, 0.1078], ["Si", 0.4002, 0.8026, 0.4685], ["O", 0.3004, 0.1189, 0.6131], ["O", 0.0594, 0.3336, 0.3175], ["O", 0.5701, 0.4483, 0.811], ["O", 0.3316, 0.7133, 0.6163], ["O", 0.6597, 0.5731, 0.3668], ["O", 0.8074, 0.5051, 0.3119], ["Si", 0.1493, 0.5008, 0.3276], ["O", 0.1657, 0.6718, 0.792], ["O", 0.7879, 0.7748, 0.8534], ["Mg", 0.9809, 0.4863, 0.4205], ["O", 0.7721, 0.9456, 0.7953], ["Mg", 0.0199, 0.7075, 0.3415], ["O", 0.3586, 0.4312, 0.4302], ["O", 0.1165, 0.0472, 0.2853], ["Si", 0.4416, 0.2614, 0.5982], ["O", 0.8583, 0.615, 0.8114], ["O", 0.5827, 0.6758, 0.5755], ["O", 0.7969, 0.4549, 0.4026], ["O", 0.3037, 0.644, 0.4453], ["O", 0.0597, 0.5542, 0.3575], ["O", 0.8487, 0.8981, 0.7117], ["Mg", 0.7324, 0.4958, 0.464], ["O", 0.9893, 0.2117, 0.2362], ["Si", 0.5228, 0.9609, 0.8622], ["O", 0.0438, 0.0484, 0.6407], ["O", 0.3416, 0.076, 0.3884], ["Si", 0.1357, 0.0142, 0.6042], ["O", 0.2978, 0.2436, 0.495], ["O", 0.8373, 0.1148, 0.6714], ["O", 0.0779, 0.8044, 0.8519], ["Mg", 0.8584, 0.1487, 0.5264], ["O", 0.3118, 0.5309, 0.5514], ["O", 0.0065, 0.6155, 0.716], ["Si", 0.4297, 0.3729, 0.4676], ["Mg", 0.673, 0.7871, 0.6793], ["O", 0.6808, 0.1509, 0.5094], ["O", 0.9594, 0.5265, 0.2385], ["O", 0.201, 0.5828, 0.2775], ["O", 0.1458, 0.632, 0.5403], ["Si", 0.8497, 0.5499, 0.6948], ["O", 0.1952, 0.6605, 0.8858], ["O", 0.2031, 0.7243, 0.2008], ["O", 0.9218, 0.2606, 0.8222], ["O", 0.7702, 0.8981, 0.6173], ["O", 0.0865, 0.8486, 0.6088], ["Si", 0.2653, 0.499, 0.417], ["O", 0.0529, 0.4151, 0.7495], ["Si", 0.481, 0.1321, 0.3531], ["O", 0.7993, 0.7173, 0.4416], ["Si", 0.3128, 0.603, 0.6606], ["Mg", 0.0795, 0.3649, 0.5899], ["Mg", 0.4589, 0.7378, 0.7418], ["O", 0.1049, 0.0385, 0.5488], ["O", 0.5447, 0.3421, 0.4479], ["O", 0.6744, 0.3656, 0.2325], ["Si", 0.6783, 0.2743, 0.6465], ["O", 0.1469, 0.984, 0.4627], ["Si", 0.6954, 0.0683, 0.7032], ["O", 0.0558, 0.1273, 0.3912], ["Si", 0.4569, 0.5261, 0.5566], ["Si", 0.7647, 0.2175, 0.8032], ["Mg", 0.7059, 0.842, 0.4582], ["Si", 0.1195, 0.6512, 0.2493], ["O", 0.5569, 0.3155, 0.6399], ["O", 0.4268, 0.0739, 0.3002], ["O", 0.1195, 0.8081, 0.4019], ["Si", 0.7156, 0.48, 0.7903], ["O", 0.4095, 0.7924, 0.5257], ["Si", 0.7697, 0.7336, 0.3832], ["Si", 0.245, 0.9495, 0.4238], ["O", 0.5973, 0.903, 0.7093], ["O", 0.7631, 0.9099, 0.5223], ["O", 0.1927, 0.4533, 0.6438], ["Si", 0.1149, 0.5807, 0.7432], ["Si", 0.6693, 0.2634, 0.5429], ["O", 0.6313, 0.101, 0.8337], ["O", 0.5114, 0.5061, 0.5051], ["Si", 0.9032, 0.0595, 0.6322], ["Si", 0.9677, 0.5188, 0.5315], ["O", 0.5847, 0.0847, 0.3772], ["Mg", 0.5108, 0.1962, 0.244], ["O", 0.8465, 0.7485, 0.5649], ["O", 0.3415, 0.9103, 0.4569], ["O", 0.4461, 0.4849, 0.8876], ["O", 0.9358, 0.5752, 0.5823], ["O", 0.3405, 0.0772, 0.2126], ["Si", 0.1968, 0.7577, 0.8418], ["O", 0.506, 0.0076, 0.9157], ["Mg", 0.6297, 0.095, 0.4456], ["O", 0.9734, 0.373, 0.533], ["Si", 0.058, 0.2983, 0.7863], ["Si", 0.924, 0.2212, 0.2873], ["O", 0.5085, 0.2315, 0.5509], ["Si", 0.2954, 0.672, 0.5608], ["O", 0.9832, 0.9004, 0.7887], ["Mg", 0.9864, 0.008, 0.3362], ["O", 0.5946, 0.8632, 0.8675], ["O", 0.8141, 0.4018, 0.6708], ["Si", 0.8105, 0.4193, 0.2638], ["O", 0.0937, 0.3793, 0.428], ["O", 0.2821, 0.5288, 0.3606], ["Si", 0.7014, 0.451, 0.3583], ["Si", 0.6726, 0.8125, 0.8286], ["O", 0.4125, 0.3897, 0.5887], ["O", 0.73, 0.5207, 0.733], ["Si", 0.9271, 0.776, 0.8274], ["O", 0.7501, 0.1567, 0.7507], ["Si", 0.7395, 0.8107, 0.5671], ["O", 0.8141, 0.2787, 0.2824], ["O", 0.5579, 0.886, 0.449], ["O", 0.9675, 0.5905, 0.4781], ["O", 0.5391, 0.6919, 0.7976], ["O", 0.7667, 0.4204, 0.5221], ["O", 0.4668, 0.6382, 0.68], ["Mg", 0.9941, 0.7717, 0.4583], ["Mg", 0.2366, 0.9737, 0.2683], ["Mg", 0.7189, 0.0165, 0.3669], ["O", 0.6084, 0.1293, 0.6751], ["O", 0.3634, 0.8831, 0.8385], ["O", 0.835, 0.1452, 0.4262], ["Si", 0.9325, 0.7073, 0.6036], ["O", 0.7482, 0.3538, 0.7994], ["O", 0.2629, 0.6508, 0.7117], ["O", 0.9091, 0.8024, 0.3512], ["O", 0.122, 0.7736, 0.2815], ["O", 0.7265, 0.2495, 0.5946], ["Si", 0.0025, 0.198, 0.4274], ["Mg", 0.4145, 0.4804, 0.8156], ["O", 0.8507, 0.0732, 0.3151], ["O", 0.0269, 0.1496, 0.4822], ["Si", 0.9069, 0.9764, 0.761], ["O", 0.8495, 0.658, 0.6542], ["O", 0.0132, 0.1469, 0.7603], ["O", 0.9461, 0.1627, 0.5871], ["O", 0.212, 0.3735, 0.8083], ["O", 0.5633, 0.3028, 0.3469], ["Si", 0.1464, 0.1068, 0.4972], ["O", 0.7125, 0.8421, 0.3868], ["H", 0.3067, 0.0696, 0.1808], ["H", 0.1208, 0.1175, 0.2639], ["H", 0.9284, 0.1602, 0.2103], ["H", 0.2178, 0.6662, 0.1787], ["H", 0.521, 0.4627, 0.8852], ["H", 0.3768, 0.4187, 0.9094], ["H", 0.454, 0.0564, 0.917], ["H", 0.1134, 0.5689, 0.8885]]}, "definitions": "The barrier for holes is the channel's valence edge less the insulator's, and that for electrons is the insulator's conduction edge less the channel's. By our own rule, the glass's valence edge passes over one filled level for every 20 anions, which in oxides usually puts it 0.2 to 0.7 eV under the highest, and with nitrogen can put it further. Its conduction edge passes over up to as many empty levels that are spread over fewer than ten atoms.", "run_times": ["r²SCAN and HSE06 on the channel in our DFT code, 2 runs (3 to 12 atoms): 8 to 30 s each on 16 vCPUs (AMD EPYC, Intel Xeon).", "melt, quench and vibrations of the glass with PET-MAD, 6 runs (119 atoms): 2,478 to 2,575 s each on 4 vCPUs (AMD EPYC).", "r²SCAN relaxation of the glass in our DFT code, 6 runs (119 atoms): 84 to 289 s each on 16 vCPUs (AMD EPYC).", "levels of the glass in our DFT code, once with HSE06 and twice with dielectric-dependent PBE0, 6 runs (119 atoms): 257 to 471 s each on 16 vCPUs (AMD EPYC, Intel Xeon).", "melt and quench of the film with PET-MAD, 16 runs (147 atoms): 1,114 to 2,959 s each on 4 vCPUs (AMD EPYC, Intel Xeon).", "relaxation of the sheet on the film with PET-MAD and D3, 16 runs (183 atoms): 528 to 905 s each on 4 vCPUs (AMD EPYC).", "r²SCAN+rVV10 relaxation of the stack in our DFT code, 16 runs (183 atoms): 61 to 139 s each on 16 vCPUs (AMD EPYC)."]}